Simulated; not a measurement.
{"formula": "Sr2CaBi2Cu2O8", "space_group": "Ccc2", "property": "magnetic ground state among collinear orders", "method": {"name": "r²SCAN+rVV10", "program": "dft", "known_error": "On oxides and halides that come out as metals without a U in our tests, it told rightly whether a magnet has a net moment or is an antiferromagnet in 25 of 44, and gave moments to 32 of 38 that have no magnetic order. Its competing phases and elements may have used any of our builds. Put on one zero, their energies agreed within 0.13 meV per atom in nine of ten, but about one magnetic run in fifty ended in another state."}, "notes": ["The moments are spins alone, and a site's is that within a sphere whose radius is about 0.4 of its atom's shortest bond.", "r²SCAN binds monovalent Cu in oxides too weakly against divalent Cu and the metal, by about 0.1 eV for each Cu atom in our test against measurement. So it makes Cu₂O unstable against CuO and Cu, though the real one is stable.", "Without a U, r²SCAN+rVV10 can turn an insulating oxide or halide with moments into a metal.", "r²SCAN+rVV10 can give a metal moments that are too large, or that the real one lacks, and can choose the wrong order."], "caution": "Some of these results are doubtful; see the notes after them.", "values": {"magnetic_order": "antiferromagnetic", "kind_of_order_is_decided_in_this_method": true, "net_moment_μB_per_formula_unit": 0.0, "site_moments_μB": {"Cu": [0.46, -0.46]}, "with_spin_orbit": {"sizes_of_spin_moments_μB": {"Cu": 0.46}}, "without_it_on_the_same_k_points": {"sizes_of_spin_moments_μB": {"Cu": 0.46}}, "list_of_orders": [{"order": "the ground state's order (spins opposed in all of the Cu–Cu pairs at 3.02 Å, all at 3.79 Å and none at 12.81 Å)", "energy_meV_per_magnetic_atom": -34}, {"order": "spins opposed in all of the Cu–Cu pairs at 3.02 Å, all at 3.79 Å and all at 12.81 Å", "energy_meV_per_magnetic_atom": -34}, {"order": "spins opposed in none of the Cu–Cu pairs at 3.02 Å, all at 3.79 Å and all at 12.81 Å", "energy_meV_per_magnetic_atom": -30}, {"order": "spins opposed in none of the Cu–Cu pairs at 3.02 Å, all at 3.79 Å and none at 12.81 Å", "energy_meV_per_magnetic_atom": -30}, {"order": "parallel spins (0.1 μB on Cu)", "energy_meV_per_magnetic_atom": 0}]}, "structure": {"cell": {"a": 5.412, "b": 31.078, "c": 5.333}, "sites": [["Sr", "8d", 0.2466, 0.1445, 0], ["Ca", "4c", 0.25, 0.25, 0.0006], ["Bi", "8d", 0.2322, 0.4481, 0.5316], ["Cu", "8d", 0.2497, 0.2986, 0.5005], ["O", "8d", 0.0003, 0.3013, 0.2502], ["O", "8d", 0.0004, 0.2002, 0.7509], ["O", "8d", 0.1478, 0.4447, 0.9272], ["O", "8d", 0.2226, 0.1159, 0.4963]], "relaxed_in": "r²SCAN+rVV10", "starting_structure": "a calculated one from the Alexandria database"}, "ground_state": {"method": "r²SCAN+rVV10", "program": "dft", "energy_above_hull_meV_per_atom": 18}, "notes_on_the_results": {"notes": ["The values with spin–orbit coupling rest on a further run, with no atom moved and the spins started along c. All the others leave it out. A first run with the coupling lost most or all of the spin moments, or their order, so the values with it are from a repeat, which started from larger moments and ended lower in energy.", "By their coarse meshes of k-points, the list's energies can be several meV off.", "Spins are opposed in all of the Cu–Cu pairs at 3.02 Å and in all at 3.80 Å. The pairs that O bridges at over 140° are Cu–O–Cu at 3.80 Å (175 to 178°), all opposed.", "This is the lowest state found from 14 collinear starts. The list's distances and energies, per Cu, are from rougher runs with fewer k-points, on the structure relaxed from parallel spins. With the two compared states relaxed and with the full k-points, this state lies 41 meV per Cu below the state without moments. The list leaves out further states, from −8.1 up."]}}